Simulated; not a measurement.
{"formula": "C13H13N5O", "space_group": "P-1", "property": "spin–orbit splittings at the band edges", "method": {"name": "r²SCAN with spin–orbit coupling", "program": "dft", "known_error": "In our tests on 11 semiconductors with no atom heavier than tellurium, r²SCAN's split-off energies were typically 5% under the measured ones (in Carrier and Wei, arXiv:cond-mat/0403409), while its gaps are usually too narrow, and its spin splittings have had only one test against measurement (Sakano et al., arXiv:1205.3005)."}, "notes": ["The bands, and so the gap, were made self-consistent with spin–orbit coupling, with no atom moved.", "The crystal has an inversion, which with time reversal keeps every level twofold, so no band's spins are split.", "Coordinates of k are in the reciprocal axes of the conventional cell.", "The remaining notes are on the crystal's structure and ground state.", "In a crystal of molecules, the gap in r²SCAN+rVV10 was typically 35 to 45% narrower than by G₀W₀ in our tests."], "structure": {"cell": {"a": 7.228, "b": 7.939, "c": 9.927, "alpha": 78.41, "beta": 85.08, "gamma": 82.68}, "sites": [["C", "2i", 0.0196, 0.2226, 0.3635], ["C", "2i", 0.1053, 0.0114, 0.6848], ["C", "2i", 0.1437, 0.7488, 0.5514], ["C", "2i", 0.1752, 0.7933, 0.0541], ["C", "2i", 0.224, 0.5315, 0.9006], ["C", "2i", 0.2513, 0.4972, 0.0413], ["C", "2i", 0.2585, 0.3982, 0.8266], ["C", "2i", 0.2788, 0.861, 0.5449], ["C", "2i", 0.3071, 0.3279, 0.1095], ["C", "2i", 0.3288, 0.2885, 0.2624], ["C", "2i", 0.3232, 0.2318, 0.8914], ["C", "2i", 0.3445, 0.1983, 0.0326], ["C", "2i", 0.3602, 0.6785, 0.4071], ["H", "2i", 0.0368, 0.8074, 0.0136], ["H", "2i", 0.0839, 0.1204, 0.7372], ["H", "2i", 0.1427, 0.4289, 0.3917], ["H", "2i", 0.1738, 0.8717, 0.1325], ["H", "2i", 0.1744, 0.6607, 0.8492], ["H", "2i", 0.2328, 0.426, 0.7177], ["H", "2i", 0.278, 0.8344, 0.9703], ["H", "2i", 0.3533, 0.1281, 0.8337], ["H", "2i", 0.383, 0.1524, 0.2923], ["H", "2i", 0.3883, 0.068, 0.0859], ["H", "2i", 0.4304, 0.3659, 0.2881], ["H", "2i", 0.4415, 0.6199, 0.3289], ["H", "2i", 0.4606, 0.1286, 0.5769], ["O", "2i", 0.227, 0.6193, 0.1206], ["N", "2i", 0.0348, 0.0859, 0.2993], ["N", "2i", 0.1576, 0.3232, 0.3457], ["N", "2i", 0.1973, 0.6345, 0.4637], ["N", "2i", 0.2683, 0.9935, 0.6118], ["N", "2i", 0.4176, 0.8126, 0.4533]], "relaxed_in": "r²SCAN+rVV10", "starting_structure": "a measured one from the Crystallography Open Database"}, "values": {"r²SCAN_gap_without_the_coupling_eV": 3.48, "r²SCAN_gap_with_the_coupling_eV": 3.48, "valence_top_at": "zone-boundary point k = (0, 0.5, 0.5)", "conduction_bottom_at": "zone-boundary point k = (0.5, 0.5, 0.5)", "valence_spin_splitting_meV": 0, "valence_spin_splitting_coefficient_α_eV_Å": 0, "conduction_spin_splitting_meV": 0, "conduction_spin_splitting_coefficient_α_eV_Å": 0}, "ground_state": {"method": "r²SCAN+rVV10", "program": "dft", "energy_above_hull_meV_per_atom": 190, "magnetic_order": "none"}, "notes_on_the_results": {"notes": ["Without the coupling, neither edge is a threefold level that lies clear of the other bands, so no split-off energy is given."]}, "run_times": {"this_property": ["r²SCAN single point, 2 runs (64 atoms): 11 s (18 k-points) and 38 s (75 k-points) on 16 vCPUs (Intel Xeon).", "r²SCAN single point with band energies, 2 runs (64 atoms, 18 k-points): 18 s (bands at 38 k-points) and 52 s (bands at 90 k-points) on 16 vCPUs (Intel Xeon).", "r²SCAN+SOC single point with band energies (64 atoms, 18 k-points, with a search for the band edges over many further k-points): 26 s on 16 vCPUs (Intel Xeon).", "Together these used 39 vCPU-minutes."]}}